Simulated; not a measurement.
{"material": "amorphous Al₀.₅B₀.₅O₀.₉₁N₀.₃₉ on GaN", "family": "amorphous insulators on GaN and silicon carbide", "design": {"channel": "GaN", "host": "Al", "guest": "B", "share": 0.5, "nitrogen": 0.3}, "what": "one periodic stack of amorphous Al₀.₅B₀.₅O₀.₉₁N₀.₃₉ and GaN(0001), with two interfaces", "formula": "Al31Ga120B31H18N146O63", "method": "Quenched from the melt with the learned potential PET-MAD, and partly relaxed in r²SCAN with the channel's inner planes held. The barriers use this stack's line-up, HSE06 edges for the channel, and dielectric-dependent PBE0 edges for the vibrating glass. The channel is two mirrored halves, whose backs are capped with hydrogen and face each other across a gap.", "check_against_measurements": {"summary": "Barriers for holes were compared with 18 photoemission values from three groups, mostly of simple oxides on GaN. A change of insulator within one group's values was 0.63 eV off, against 1.03 eV for predicting no change, but among the metal oxides alone it was hardly better than predicting no change. Barriers for electrons failed the same check (1.6 eV off, no better than no change), and oxynitrides, the interface's own dipole and the other properties are unchecked.", "properties": {"barrier for holes": {"bar": "missed, with an error in a change of 0.63 eV, where 0.5 was allowed and predicting no change gives 1.03", "least_change_taken_as_resolved": "0.65 eV"}}, "failed": {"barrier for electrons": "an error in a change of 1.63 eV, against a bar of 0.50 and 1.60 for predicting no change"}}, "known_limit": "Against 12 measured cases on GaN and SiC, ten of this method's conduction edges were within about 0.8 eV, as often high as low. MgO's was about 3 eV too low, and that of an oxide of Al and Ti 1.5 eV too high. So a change in the barrier for electrons between insulators was no better than predicting none.", "caveats": ["By our own rule, a cell is partly crystallised if its cations' strongest Bragg peak is over half a perfect crystal's. Glassy ones have 0.15 to 0.4 of it, and some lie between.", "The hybrid's gaps of these glasses can miss those of real films by about 2 eV either way. Silica's is 9.9 eV against a measured 8.9 (Afanas'ev and Stesmans, 2000), and MgO's barriers on GaN are 2.3 eV for holes and 0.1 for electrons, against a measured 1.2 and 2.8 (Supardan and colleagues, 2019)."], "against_photoemission": "This very pair wasn't compared. In the check's Al₂O₃ on GaN, the insulator's conduction edge over the channel's valence edge is 0.13 eV above the median of 3 series of measurements (whose values span 0.8 eV), and the barrier for holes is within 0.1 eV of the median of 2 series of measurements (whose values span 0.8 eV). In the check's Al₀.₆₄Ti₀.₃₆O₁.₆₈ on GaN, the insulator's conduction edge over the channel's valence edge is 1.55 eV above one group's measured value, and the barrier for holes is 0.66 eV above one group's measured value. Nitrogen moves the valence edge, and this design may miss by another amount.", "quench_ps": 13.8, "partly_crystallised": false, "strongest_bragg_peak_of_the_cations": 0.16, "barriers_ev": {"electrons": 3.624, "holes": 0.009}, "r2scan_gap_at_one_k_point_ev": 0.388, "largest_force_left_ev_angstrom": 0.261, "structure_from_learned_potential": {"lattice_angstrom": [[9.567, 5.524, 0.0], [-9.567, 5.524, 0.0], [0.0, 0.0, 47.406]], "sites_fractional": [["Ga", 0.9973, 0.4965, 0.5899], ["Ga", 0.1537, 0.8182, 0.5964], ["Ga", 0.0018, 0.0067, 0.5896], ["Ga", 0.1756, 0.3317, 0.5928], ["Ga", 0.3441, 0.676, 0.5936], ["Ga", 0.3294, 0.1608, 0.591], ["Ga", 0.4971, 0.4968, 0.5894], ["Ga", 0.6673, 0.8364, 0.5898], ["Ga", 0.5051, 0.0071, 0.5907], ["Ga", 0.6616, 0.3335, 0.5897], ["Ga", 0.8306, 0.6647, 0.5892], ["Ga", 0.8377, 0.1709, 0.5899], ["N", 0.1689, 0.6641, 0.5799], ["N", 0.3278, 0.9893, 0.5804], ["N", 0.1677, 0.1687, 0.5767], ["N", 0.3318, 0.5026, 0.5791], ["N", 0.5041, 0.8413, 0.577], ["N", 0.492, 0.3285, 0.5764], ["N", 0.6646, 0.6668, 0.5776], ["N", 0.835, 0.0028, 0.5772], ["N", 0.6719, 0.1713, 0.5768], ["N", 0.8337, 0.4997, 0.5772], ["N", 0.0001, 0.8364, 0.5796], ["N", 0.0088, 0.3349, 0.5788], ["Ga", 0.1683, 0.6675, 0.5379], ["Ga", 0.3322, 0.9977, 0.538], ["Ga", 0.1674, 0.1678, 0.5362], ["Ga", 0.3323, 0.5004, 0.5373], ["Ga", 0.5001, 0.8343, 0.5366], ["Ga", 0.4985, 0.3323, 0.5361], ["Ga", 0.6661, 0.6668, 0.5364], ["Ga", 0.8334, 0.0003, 0.5363], ["Ga", 0.6671, 0.1668, 0.5363], ["Ga", 0.8333, 0.4995, 0.5362], ["Ga", 0.0015, 0.8344, 0.5374], ["Ga", 0.0019, 0.3335, 0.5369], ["N", 0.0, 0.5, 0.5236], ["N", 0.1667, 0.8333, 0.5236], ["N", 0.0, 0.0, 0.5236], ["N", 0.1667, 0.3333, 0.5236], ["N", 0.3333, 0.6667, 0.5236], ["N", 0.3333, 0.1667, 0.5236], ["N", 0.5, 0.5, 0.5236], ["N", 0.6667, 0.8333, 0.5236], ["N", 0.5, 0.0, 0.5236], ["N", 0.6667, 0.3333, 0.5236], ["N", 0.8333, 0.6667, 0.5236], ["N", 0.8333, 0.1667, 0.5236], ["Ga", 0.0, 0.5, 0.4823], ["Ga", 0.1667, 0.8333, 0.4823], ["Ga", 0.0, 0.0, 0.4823], ["Ga", 0.1667, 0.3333, 0.4823], ["Ga", 0.3333, 0.6667, 0.4823], ["Ga", 0.3333, 0.1667, 0.4823], ["Ga", 0.5, 0.5, 0.4823], ["Ga", 0.6667, 0.8333, 0.4823], ["Ga", 0.5, 0.0, 0.4823], ["Ga", 0.6667, 0.3333, 0.4823], ["Ga", 0.8333, 0.6667, 0.4823], ["Ga", 0.8333, 0.1667, 0.4823], ["N", 0.1667, 0.6667, 0.4688], ["N", 0.3333, 1.0, 0.4688], ["N", 0.1667, 0.1667, 0.4688], ["N", 0.3333, 0.5, 0.4688], ["N", 0.5, 0.8333, 0.4688], ["N", 0.5, 0.3333, 0.4688], ["N", 0.6667, 0.6667, 0.4688], ["N", 0.8333, 1.0, 0.4688], ["N", 0.6667, 0.1667, 0.4688], ["N", 0.8333, 0.5, 0.4688], ["N", 0.0, 0.8333, 0.4688], ["N", 1.0, 0.3333, 0.4688], ["Ga", 0.1667, 0.6667, 0.4275], ["Ga", 0.3333, 1.0, 0.4275], ["Ga", 0.1667, 0.1667, 0.4275], ["Ga", 0.3333, 0.5, 0.4275], ["Ga", 0.5, 0.8333, 0.4275], ["Ga", 0.5, 0.3333, 0.4275], ["Ga", 0.6667, 0.6667, 0.4275], ["Ga", 0.8333, 1.0, 0.4275], ["Ga", 0.6667, 0.1667, 0.4275], ["Ga", 0.8333, 0.5, 0.4275], ["Ga", 0.0, 0.8333, 0.4275], ["Ga", 1.0, 0.3333, 0.4275], ["N", 0.0, 0.5, 0.414], ["N", 0.1667, 0.8333, 0.414], ["N", 0.0, 0.0, 0.414], ["N", 0.1667, 0.3333, 0.414], ["N", 0.3333, 0.6667, 0.414], ["N", 0.3333, 0.1667, 0.414], ["N", 0.5, 0.5, 0.414], ["N", 0.6667, 0.8333, 0.414], ["N", 0.5, 0.0, 0.414], ["N", 0.6667, 0.3333, 0.414], ["N", 0.8333, 0.6667, 0.414], ["N", 0.8333, 0.1667, 0.414], ["Ga", 0.0, 0.5, 0.3727], ["Ga", 0.1667, 0.8333, 0.3727], ["Ga", 0.0, 0.0, 0.3727], ["Ga", 0.1667, 0.3333, 0.3727], ["Ga", 0.3333, 0.6667, 0.3727], ["Ga", 0.3333, 0.1667, 0.3727], ["Ga", 0.5, 0.5, 0.3727], ["Ga", 0.6667, 0.8333, 0.3727], ["Ga", 0.5, 0.0, 0.3727], ["Ga", 0.6667, 0.3333, 0.3727], ["Ga", 0.8333, 0.6667, 0.3727], ["Ga", 0.8333, 0.1667, 0.3727], ["N", 0.1667, 0.6667, 0.3592], ["N", 0.3333, 1.0, 0.3592], ["N", 0.1667, 0.1667, 0.3592], ["N", 0.3333, 0.5, 0.3592], ["N", 0.5, 0.8333, 0.3592], ["N", 0.5, 0.3333, 0.3592], ["N", 0.6667, 0.6667, 0.3592], ["N", 0.8333, 1.0, 0.3592], ["N", 0.6667, 0.1667, 0.3592], ["N", 0.8333, 0.5, 0.3592], ["N", 0.0, 0.8333, 0.3592], ["N", 1.0, 0.3333, 0.3592], ["H", 0.3333, 1.0, 0.3377], ["H", 0.1667, 0.1667, 0.3377], ["H", 0.3333, 0.5, 0.3377], ["H", 0.5, 0.8333, 0.3377], ["H", 0.6667, 0.6667, 0.3377], ["H", 0.6667, 0.1667, 0.3377], ["H", 0.8333, 0.5, 0.3377], ["H", 0.0, 0.8333, 0.3377], ["H", 1.0, 0.3333, 0.3377], ["Ga", 0.9969, 0.5008, 0.0011], ["Ga", 0.1705, 0.8387, 0.0001], ["Ga", 0.9994, 0.0074, 0.002], ["Ga", 0.1663, 0.3289, 0.997], ["Ga", 0.3272, 0.6585, 0.9985], ["Ga", 0.3369, 0.1705, 0.0007], ["Ga", 0.5011, 0.5046, 0.9997], ["Ga", 0.6751, 0.8359, 0.9985], ["Ga", 0.4992, 0.9988, 0.0062], ["Ga", 0.6617, 0.335, 0.0003], ["Ga", 0.8343, 0.6663, 0.0017], ["Ga", 0.8278, 0.1639, 0.0007], ["N", 0.1666, 0.6677, 0.0132], ["N", 0.3353, 0.0017, 0.0151], ["N", 0.1698, 0.1695, 0.0138], ["N", 0.328, 0.4963, 0.0131], ["N", 0.5004, 0.8294, 0.0103], ["N", 0.5001, 0.3385, 0.014], ["N", 0.6688, 0.6703, 0.0137], ["N", 0.8294, 0.0006, 0.0154], ["N", 0.6637, 0.1689, 0.0137], ["N", 0.8303, 0.4975, 0.0156], ["N", 0.0014, 0.8386, 0.0131], ["N", 0.9993, 0.3315, 0.0112], ["Ga", 0.1668, 0.6668, 0.0546], ["Ga", 0.3321, 0.0003, 0.056], ["Ga", 0.1674, 0.168, 0.0548], ["Ga", 0.3322, 0.4986, 0.0542], ["Ga", 0.5002, 0.8307, 0.0547], ["Ga", 0.5004, 0.3345, 0.0549], ["Ga", 0.6669, 0.667, 0.0548], ["Ga", 0.8326, 0.9995, 0.0556], ["Ga", 0.6679, 0.1689, 0.0556], ["Ga", 0.8329, 0.4997, 0.0557], ["Ga", 0.0001, 0.8341, 0.0548], ["Ga", 0.0011, 0.3333, 0.054], ["N", 0.0, 0.5, 0.0683], ["N", 0.1667, 0.8333, 0.0683], ["N", 0.0, 0.0, 0.0683], ["N", 0.1667, 0.3333, 0.0683], ["N", 0.3333, 0.6667, 0.0683], ["N", 0.3333, 0.1667, 0.0683], ["N", 0.5, 0.5, 0.0683], ["N", 0.6667, 0.8333, 0.0683], ["N", 0.5, 0.0, 0.0683], ["N", 0.6667, 0.3333, 0.0683], ["N", 0.8333, 0.6667, 0.0683], ["N", 0.8333, 0.1667, 0.0683], ["Ga", 0.0, 0.5, 0.1096], ["Ga", 0.1667, 0.8333, 0.1096], ["Ga", 0.0, 0.0, 0.1096], ["Ga", 0.1667, 0.3333, 0.1096], ["Ga", 0.3333, 0.6667, 0.1096], ["Ga", 0.3333, 0.1667, 0.1096], ["Ga", 0.5, 0.5, 0.1096], ["Ga", 0.6667, 0.8333, 0.1096], ["Ga", 0.5, 0.0, 0.1096], ["Ga", 0.6667, 0.3333, 0.1096], ["Ga", 0.8333, 0.6667, 0.1096], ["Ga", 0.8333, 0.1667, 0.1096], ["N", 0.1667, 0.6667, 0.1231], ["N", 0.3333, 1.0, 0.1231], ["N", 0.1667, 0.1667, 0.1231], ["N", 0.3333, 0.5, 0.1231], ["N", 0.5, 0.8333, 0.1231], ["N", 0.5, 0.3333, 0.1231], ["N", 0.6667, 0.6667, 0.1231], ["N", 0.8333, 1.0, 0.1231], ["N", 0.6667, 0.1667, 0.1231], ["N", 0.8333, 0.5, 0.1231], ["N", 0.0, 0.8333, 0.1231], ["N", 1.0, 0.3333, 0.1231], ["Ga", 0.1667, 0.6667, 0.1644], ["Ga", 0.3333, 1.0, 0.1644], ["Ga", 0.1667, 0.1667, 0.1644], ["Ga", 0.3333, 0.5, 0.1644], ["Ga", 0.5, 0.8333, 0.1644], ["Ga", 0.5, 0.3333, 0.1644], ["Ga", 0.6667, 0.6667, 0.1644], ["Ga", 0.8333, 1.0, 0.1644], ["Ga", 0.6667, 0.1667, 0.1644], ["Ga", 0.8333, 0.5, 0.1644], ["Ga", 0.0, 0.8333, 0.1644], ["Ga", 1.0, 0.3333, 0.1644], ["N", 0.0, 0.5, 0.1779], ["N", 0.1667, 0.8333, 0.1779], ["N", 0.0, 0.0, 0.1779], ["N", 0.1667, 0.3333, 0.1779], ["N", 0.3333, 0.6667, 0.1779], ["N", 0.3333, 0.1667, 0.1779], ["N", 0.5, 0.5, 0.1779], ["N", 0.6667, 0.8333, 0.1779], ["N", 0.5, 0.0, 0.1779], ["N", 0.6667, 0.3333, 0.1779], ["N", 0.8333, 0.6667, 0.1779], ["N", 0.8333, 0.1667, 0.1779], ["Ga", 0.0, 0.5, 0.2191], ["Ga", 0.1667, 0.8333, 0.2191], ["Ga", 0.0, 0.0, 0.2191], ["Ga", 0.1667, 0.3333, 0.2191], ["Ga", 0.3333, 0.6667, 0.2191], ["Ga", 0.3333, 0.1667, 0.2191], ["Ga", 0.5, 0.5, 0.2191], ["Ga", 0.6667, 0.8333, 0.2191], ["Ga", 0.5, 0.0, 0.2191], ["Ga", 0.6667, 0.3333, 0.2191], ["Ga", 0.8333, 0.6667, 0.2191], ["Ga", 0.8333, 0.1667, 0.2191], ["N", 0.1667, 0.6667, 0.2326], ["N", 0.3333, 1.0, 0.2326], ["N", 0.1667, 0.1667, 0.2326], ["N", 0.3333, 0.5, 0.2326], ["N", 0.5, 0.8333, 0.2326], ["N", 0.5, 0.3333, 0.2326], ["N", 0.6667, 0.6667, 0.2326], ["N", 0.8333, 1.0, 0.2326], ["N", 0.6667, 0.1667, 0.2326], ["N", 0.8333, 0.5, 0.2326], ["N", 0.0, 0.8333, 0.2326], ["N", 1.0, 0.3333, 0.2326], ["H", 0.3333, 1.0, 0.2542], ["H", 0.1667, 0.1667, 0.2542], ["H", 0.3333, 0.5, 0.2542], ["H", 0.5, 0.8333, 0.2542], ["H", 0.6667, 0.6667, 0.2542], ["H", 0.6667, 0.1667, 0.2542], ["H", 0.8333, 0.5, 0.2542], ["H", 0.0, 0.8333, 0.2542], ["H", 1.0, 0.3333, 0.2542], ["O", 0.7745, 0.1024, 0.9635], ["O", 0.2998, 0.5823, 0.7266], ["Al", 0.1525, 0.775, 0.7804], ["O", 0.3564, 0.1639, 0.9635], ["Al", 0.9784, 0.9524, 0.85], ["O", 0.0507, 0.3716, 0.75], ["O", 0.3775, 0.0162, 0.6903], ["B", 0.4365, 0.9567, 0.7057], ["O", 0.4961, 0.4937, 0.6281], ["N", 0.6692, 0.3456, 0.7163], ["O", 0.8215, 0.4467, 0.8274], ["O", 0.8078, 0.6481, 0.6287], ["Al", 0.3299, 0.1329, 0.8324], ["O", 0.1064, 0.6915, 0.7179], ["N", 0.2555, 0.8878, 0.7501], ["O", 0.0039, 0.1487, 0.8517], ["B", 0.611, 0.3466, 0.9373], ["O", 0.6288, 0.6478, 0.6661], ["Al", 0.9982, 0.985, 0.6882], ["N", 0.5524, 0.338, 0.9127], ["Al", 0.5575, 0.4994, 0.8966], ["B", 0.0885, 0.8391, 0.8321], ["B", 0.7415, 0.4998, 0.7065], ["N", 0.3736, 0.472, 0.9064], ["N", 0.978, 0.7265, 0.7673], ["O", 0.4404, 0.8685, 0.9344], ["Al", 0.2096, 0.5114, 0.7592], ["Al", 0.347, 0.499, 0.9448], ["N", 0.6054, 0.0943, 0.9097], ["B", 0.2471, 0.3775, 0.8976], ["N", 0.6934, 0.3695, 0.9604], ["B", 0.8688, 0.7363, 0.7751], ["N", 0.8616, 0.1819, 0.6312], ["N", 0.6267, 0.5021, 0.8596], ["O", 0.3829, 0.1402, 0.7964], ["N", 0.3595, 0.8005, 0.7108], ["O", 0.1297, 0.0659, 0.7679], ["Al", 0.2614, 0.0245, 0.9419], ["B", 0.6774, 0.3348, 0.6852], ["B", 0.0604, 0.6, 0.6453], ["Al", 0.2602, 0.6234, 0.69], ["O", 0.0446, 0.1493, 0.8036], ["N", 0.6328, 0.3327, 0.6279], ["O", 0.5685, 0.0747, 0.6301], ["Al", 0.7731, 0.1594, 0.9254], ["N", 0.944, 0.1133, 0.6735], ["Al", 0.5041, 0.1708, 0.8931], ["O", 0.8012, 0.1403, 0.7096], ["N", 0.1865, 0.8483, 0.9607], ["Al", 0.0163, 0.7267, 0.9443], ["O", 0.8734, 0.3343, 0.9161], ["O", 0.5628, 0.0233, 0.72], ["O", 0.429, 0.3263, 0.6735], ["Al", 0.7206, 0.1109, 0.7927], ["Al", 0.0772, 0.1837, 0.9327], ["O", 0.6717, 0.6558, 0.9111], ["B", 0.2347, 0.794, 0.7276], ["B", 0.9066, 0.3867, 0.8897], ["O", 0.9497, 0.8315, 0.9288], ["B", 0.9359, 0.1155, 0.8234], ["Al", 0.338, 0.1537, 0.6863], ["B", 0.1771, 0.145, 0.6408], ["O", 0.3137, 0.6394, 0.8213], ["O", 0.1319, 0.5987, 0.6669], ["O", 0.1855, 0.6305, 0.78], ["Al", 0.6516, 0.6619, 0.7435], ["B", 0.0467, 0.1132, 0.7764], ["N", 0.7846, 0.6358, 0.7186], ["O", 0.191, 0.3341, 0.9564], ["O", 0.5981, 0.1482, 0.8046], ["N", 0.5637, 0.7587, 0.7283], ["O", 0.598, 0.8974, 0.6744], ["Al", 0.2658, 0.7506, 0.9408], ["N", 0.3555, 0.5219, 0.782], ["B", 0.507, 0.16, 0.7883], ["B", 0.425, 0.7219, 0.7251], ["O", 0.751, 0.8685, 0.9601], ["B", 0.945, 0.1205, 0.6442], ["Al", 0.6767, 0.9338, 0.7098], ["Al", 0.2082, 0.0218, 0.7422], ["Al", 0.9133, 0.3615, 0.8317], ["Al", 0.3642, 0.4204, 0.6554], ["O", 0.9594, 0.1294, 0.757], ["O", 0.6295, 0.2123, 0.6707], ["N", 0.944, 0.3216, 0.8681], ["Al", 0.6734, 0.0077, 0.6449], ["O", 0.816, 0.892, 0.7025], ["O", 0.984, 0.0732, 0.9664], ["N", 0.0541, 0.7156, 0.6319], ["N", 0.9097, 0.5237, 0.8828], ["O", 0.8835, 0.0773, 0.9253], ["O", 0.336, 0.1795, 0.7241], ["O", 0.1364, 0.0577, 0.9232], ["Al", 0.822, 0.5641, 0.8512], ["O", 0.6779, 0.8676, 0.6281], ["O", 0.9634, 0.9408, 0.8861], ["O", 0.6652, 0.9444, 0.784], ["O", 0.9426, 0.7545, 0.8428], ["N", 0.743, 0.4779, 0.6766], ["O", 0.147, 0.7769, 0.8168], ["N", 0.1142, 0.2748, 0.896], ["Al", 0.6455, 0.4968, 0.6464], ["Al", 0.7011, 0.8336, 0.8024], ["O", 0.2641, 0.1086, 0.6269], ["Al", 0.7724, 0.7312, 0.6871], ["N", 0.1169, 0.6897, 0.9163], ["O", 0.0181, 0.0667, 0.629], ["O", 0.2107, 0.2979, 0.6351], ["Al", 0.6806, 0.195, 0.7341], ["B", 0.1842, 0.5802, 0.8088], ["O", 0.367, 0.0204, 0.9146], ["B", 0.8903, 0.1919, 0.6875], ["B", 0.9437, 0.2439, 0.7558], ["B", 0.4774, 0.988, 0.9203], ["N", 0.5198, 0.4674, 0.7509], ["O", 0.0759, 0.4616, 0.8161], ["O", 0.9562, 0.5143, 0.9631], ["B", 0.8448, 0.0231, 0.9542], ["O", 0.8063, 0.2216, 0.7609], ["O", 0.9333, 0.8039, 0.666], ["O", 0.1686, 0.1004, 0.6708], ["B", 0.9181, 0.3226, 0.6459], ["O", 0.5005, 0.5435, 0.9628], ["O", 0.8557, 0.1849, 0.8178], ["O", 0.3641, 0.5655, 0.6721], ["B", 0.8254, 0.5021, 0.9604], ["O", 0.847, 0.952, 0.826], ["O", 0.9733, 0.4538, 0.6318], ["O", 0.3982, 0.7205, 0.6297], ["N", 0.8344, 0.6381, 0.9614], ["B", 0.0157, 0.9434, 0.9105], ["B", 0.5145, 0.4126, 0.8448], ["O", 0.0652, 0.9258, 0.7165], ["O", 0.2907, 0.6209, 0.9589], ["N", 0.7541, 0.745, 0.7757], ["Al", 0.9841, 0.7437, 0.7288], ["Al", 0.7638, 0.7332, 0.9398], ["B", 0.0211, 0.6138, 0.8976], ["B", 0.435, 0.483, 0.7682], ["B", 0.936, 0.7263, 0.643], ["Al", 0.5027, 0.3036, 0.7383], ["O", 0.9195, 0.3195, 0.6746], ["O", 0.3978, 0.331, 0.8332], ["O", 0.55, 0.2011, 0.7593], ["O", 0.4392, 0.1504, 0.8603], ["Al", 0.5266, 0.725, 0.6529], ["N", 0.1473, 0.9845, 0.8372], ["B", 0.6075, 0.2122, 0.6414], ["B", 0.4125, 0.6219, 0.8075], ["B", 0.0155, 0.246, 0.8719], ["O", 0.5465, 0.6882, 0.8148]]}, "structure_after_r2scan": {"lattice_angstrom": [[9.567, 5.524, 0.0], [-9.567, 5.524, 0.0], [0.0, 0.0, 47.406]], "sites_fractional": [["Ga", 0.9981, 0.4963, 0.5908], ["Ga", 0.1547, 0.8179, 0.597], ["Ga", 0.0026, 0.006, 0.5903], ["Ga", 0.1765, 0.3306, 0.5936], ["Ga", 0.3453, 0.6748, 0.5938], ["Ga", 0.3298, 0.1598, 0.5913], ["Ga", 0.4973, 0.4958, 0.5903], ["Ga", 0.6681, 0.8356, 0.5905], ["Ga", 0.5064, 0.0065, 0.5912], ["Ga", 0.6617, 0.3322, 0.5903], ["Ga", 0.8309, 0.6634, 0.5899], ["Ga", 0.8388, 0.17, 0.5909], ["N", 0.1696, 0.6634, 0.5801], ["N", 0.3295, 0.9892, 0.5804], ["N", 0.1678, 0.1679, 0.5768], ["N", 0.3326, 0.5011, 0.5792], ["N", 0.5053, 0.841, 0.5772], ["N", 0.4926, 0.3282, 0.5766], ["N", 0.665, 0.6659, 0.5779], ["N", 0.8361, 0.0025, 0.5775], ["N", 0.6732, 0.1707, 0.5771], ["N", 0.8342, 0.4986, 0.5775], ["N", 0.0003, 0.8353, 0.5798], ["N", 0.0093, 0.3345, 0.5791], ["Ga", 0.1682, 0.6673, 0.5383], ["Ga", 0.3324, 0.9976, 0.5382], ["Ga", 0.1673, 0.1679, 0.5365], ["Ga", 0.3323, 0.5, 0.5377], ["Ga", 0.5003, 0.8345, 0.5369], ["Ga", 0.4985, 0.3323, 0.5364], ["Ga", 0.6661, 0.6667, 0.5368], ["Ga", 0.8335, 0.0003, 0.5367], ["Ga", 0.6674, 0.1669, 0.5366], ["Ga", 0.8334, 0.4993, 0.5366], ["Ga", 0.0014, 0.8342, 0.5377], ["Ga", 0.0021, 0.3335, 0.5374], ["N", 0.0, 0.5, 0.5236], ["N", 0.1667, 0.8333, 0.5236], ["N", 0.0, 0.0, 0.5236], ["N", 0.1667, 0.3333, 0.5236], ["N", 0.3333, 0.6667, 0.5236], ["N", 0.3333, 0.1667, 0.5236], ["N", 0.5, 0.5, 0.5236], ["N", 0.6667, 0.8333, 0.5236], ["N", 0.5, 0.0, 0.5236], ["N", 0.6667, 0.3333, 0.5236], ["N", 0.8333, 0.6667, 0.5236], ["N", 0.8333, 0.1667, 0.5236], ["Ga", 0.0, 0.5, 0.4823], ["Ga", 0.1667, 0.8333, 0.4823], ["Ga", 0.0, 0.0, 0.4823], ["Ga", 0.1667, 0.3333, 0.4823], ["Ga", 0.3333, 0.6667, 0.4823], ["Ga", 0.3333, 0.1667, 0.4823], ["Ga", 0.5, 0.5, 0.4823], ["Ga", 0.6667, 0.8333, 0.4823], ["Ga", 0.5, 0.0, 0.4823], ["Ga", 0.6667, 0.3333, 0.4823], ["Ga", 0.8333, 0.6667, 0.4823], ["Ga", 0.8333, 0.1667, 0.4823], ["N", 0.1667, 0.6667, 0.4688], ["N", 0.3333, 1.0, 0.4688], ["N", 0.1667, 0.1667, 0.4688], ["N", 0.3333, 0.5, 0.4688], ["N", 0.5, 0.8333, 0.4688], ["N", 0.5, 0.3333, 0.4688], ["N", 0.6667, 0.6667, 0.4688], ["N", 0.8333, 1.0, 0.4688], ["N", 0.6667, 0.1667, 0.4688], ["N", 0.8333, 0.5, 0.4688], ["N", 0.0, 0.8333, 0.4688], ["N", 1.0, 0.3333, 0.4688], ["Ga", 0.1667, 0.6667, 0.4275], ["Ga", 0.3333, 1.0, 0.4275], ["Ga", 0.1667, 0.1667, 0.4275], ["Ga", 0.3333, 0.5, 0.4275], ["Ga", 0.5, 0.8333, 0.4275], ["Ga", 0.5, 0.3333, 0.4275], ["Ga", 0.6667, 0.6667, 0.4275], ["Ga", 0.8333, 1.0, 0.4275], ["Ga", 0.6667, 0.1667, 0.4275], ["Ga", 0.8333, 0.5, 0.4275], ["Ga", 0.0, 0.8333, 0.4275], ["Ga", 1.0, 0.3333, 0.4275], ["N", 0.0, 0.5, 0.414], ["N", 0.1667, 0.8333, 0.414], ["N", 0.0, 0.0, 0.414], ["N", 0.1667, 0.3333, 0.414], ["N", 0.3333, 0.6667, 0.414], ["N", 0.3333, 0.1667, 0.414], ["N", 0.5, 0.5, 0.414], ["N", 0.6667, 0.8333, 0.414], ["N", 0.5, 0.0, 0.414], ["N", 0.6667, 0.3333, 0.414], ["N", 0.8333, 0.6667, 0.414], ["N", 0.8333, 0.1667, 0.414], ["Ga", 0.0, 0.5, 0.3727], ["Ga", 0.1667, 0.8333, 0.3727], ["Ga", 0.0, 0.0, 0.3727], ["Ga", 0.1667, 0.3333, 0.3727], ["Ga", 0.3333, 0.6667, 0.3727], ["Ga", 0.3333, 0.1667, 0.3727], ["Ga", 0.5, 0.5, 0.3727], ["Ga", 0.6667, 0.8333, 0.3727], ["Ga", 0.5, 0.0, 0.3727], ["Ga", 0.6667, 0.3333, 0.3727], ["Ga", 0.8333, 0.6667, 0.3727], ["Ga", 0.8333, 0.1667, 0.3727], ["N", 0.1667, 0.6667, 0.3592], ["N", 0.3333, 1.0, 0.3592], ["N", 0.1667, 0.1667, 0.3592], ["N", 0.3333, 0.5, 0.3592], ["N", 0.5, 0.8333, 0.3592], ["N", 0.5, 0.3333, 0.3592], ["N", 0.6667, 0.6667, 0.3592], ["N", 0.8333, 1.0, 0.3592], ["N", 0.6667, 0.1667, 0.3592], ["N", 0.8333, 0.5, 0.3592], ["N", 0.0, 0.8333, 0.3592], ["N", 1.0, 0.3333, 0.3592], ["H", 0.3333, 1.0, 0.3377], ["H", 0.1667, 0.1667, 0.3377], ["H", 0.3333, 0.5, 0.3377], ["H", 0.5, 0.8333, 0.3377], ["H", 0.6667, 0.6667, 0.3377], ["H", 0.6667, 0.1667, 0.3377], ["H", 0.8333, 0.5, 0.3377], ["H", 0.0, 0.8333, 0.3377], ["H", 1.0, 0.3333, 0.3377], ["Ga", 0.9977, 0.5018, 0.001], ["Ga", 0.1678, 0.8392, 0.0012], ["Ga", 0.9997, 0.0076, 0.0023], ["Ga", 0.166, 0.3286, 0.9968], ["Ga", 0.3306, 0.66, 0.9988], ["Ga", 0.3352, 0.1688, 0.0013], ["Ga", 0.4991, 0.5028, 0.9998], ["Ga", 0.6746, 0.8351, 0.9988], ["Ga", 0.4951, 0.9926, 0.9983], ["Ga", 0.6613, 0.3329, 0.0006], ["Ga", 0.8328, 0.6658, 0.0018], ["Ga", 0.8267, 0.1636, 0.0017], ["N", 0.1675, 0.6676, 0.0132], ["N", 0.3378, 0.0011, 0.0144], ["N", 0.1687, 0.1701, 0.0143], ["N", 0.3266, 0.4956, 0.0133], ["N", 0.5014, 0.8292, 0.011], ["N", 0.4999, 0.3376, 0.014], ["N", 0.6675, 0.669, 0.0138], ["N", 0.8299, 0.0002, 0.0156], ["N", 0.6582, 0.1632, 0.0127], ["N", 0.8305, 0.4971, 0.0155], ["N", 0.9987, 0.8377, 0.0139], ["N", 0.9991, 0.3324, 0.0114], ["Ga", 0.1672, 0.6668, 0.0545], ["Ga", 0.3346, 0.0004, 0.055], ["Ga", 0.1674, 0.1682, 0.0549], ["Ga", 0.3318, 0.4989, 0.0542], ["Ga", 0.5005, 0.8328, 0.0537], ["Ga", 0.5003, 0.3345, 0.0548], ["Ga", 0.6666, 0.6672, 0.0547], ["Ga", 0.8324, 0.9992, 0.0556], ["Ga", 0.6646, 0.166, 0.0545], ["Ga", 0.8328, 0.4995, 0.0556], ["Ga", 0.9997, 0.834, 0.055], ["Ga", 0.0011, 0.3334, 0.0539], ["N", 0.0, 0.5, 0.0683], ["N", 0.1667, 0.8333, 0.0683], ["N", 0.0, 0.0, 0.0683], ["N", 0.1667, 0.3333, 0.0683], ["N", 0.3333, 0.6667, 0.0683], ["N", 0.3333, 0.1667, 0.0683], ["N", 0.5, 0.5, 0.0683], ["N", 0.6667, 0.8333, 0.0683], ["N", 0.5, 0.0, 0.0683], ["N", 0.6667, 0.3333, 0.0683], ["N", 0.8333, 0.6667, 0.0683], ["N", 0.8333, 0.1667, 0.0683], ["Ga", 0.0, 0.5, 0.1096], ["Ga", 0.1667, 0.8333, 0.1096], ["Ga", 0.0, 0.0, 0.1096], ["Ga", 0.1667, 0.3333, 0.1096], ["Ga", 0.3333, 0.6667, 0.1096], ["Ga", 0.3333, 0.1667, 0.1096], ["Ga", 0.5, 0.5, 0.1096], ["Ga", 0.6667, 0.8333, 0.1096], ["Ga", 0.5, 0.0, 0.1096], ["Ga", 0.6667, 0.3333, 0.1096], ["Ga", 0.8333, 0.6667, 0.1096], ["Ga", 0.8333, 0.1667, 0.1096], ["N", 0.1667, 0.6667, 0.1231], ["N", 0.3333, 1.0, 0.1231], ["N", 0.1667, 0.1667, 0.1231], ["N", 0.3333, 0.5, 0.1231], ["N", 0.5, 0.8333, 0.1231], ["N", 0.5, 0.3333, 0.1231], ["N", 0.6667, 0.6667, 0.1231], ["N", 0.8333, 1.0, 0.1231], ["N", 0.6667, 0.1667, 0.1231], ["N", 0.8333, 0.5, 0.1231], ["N", 0.0, 0.8333, 0.1231], ["N", 1.0, 0.3333, 0.1231], ["Ga", 0.1667, 0.6667, 0.1644], ["Ga", 0.3333, 1.0, 0.1644], ["Ga", 0.1667, 0.1667, 0.1644], ["Ga", 0.3333, 0.5, 0.1644], ["Ga", 0.5, 0.8333, 0.1644], ["Ga", 0.5, 0.3333, 0.1644], ["Ga", 0.6667, 0.6667, 0.1644], ["Ga", 0.8333, 1.0, 0.1644], ["Ga", 0.6667, 0.1667, 0.1644], ["Ga", 0.8333, 0.5, 0.1644], ["Ga", 0.0, 0.8333, 0.1644], ["Ga", 1.0, 0.3333, 0.1644], ["N", 0.0, 0.5, 0.1779], ["N", 0.1667, 0.8333, 0.1779], ["N", 0.0, 0.0, 0.1779], ["N", 0.1667, 0.3333, 0.1779], ["N", 0.3333, 0.6667, 0.1779], ["N", 0.3333, 0.1667, 0.1779], ["N", 0.5, 0.5, 0.1779], ["N", 0.6667, 0.8333, 0.1779], ["N", 0.5, 0.0, 0.1779], ["N", 0.6667, 0.3333, 0.1779], ["N", 0.8333, 0.6667, 0.1779], ["N", 0.8333, 0.1667, 0.1779], ["Ga", 0.0, 0.5, 0.2191], ["Ga", 0.1667, 0.8333, 0.2191], ["Ga", 0.0, 0.0, 0.2191], ["Ga", 0.1667, 0.3333, 0.2191], ["Ga", 0.3333, 0.6667, 0.2191], ["Ga", 0.3333, 0.1667, 0.2191], ["Ga", 0.5, 0.5, 0.2191], ["Ga", 0.6667, 0.8333, 0.2191], ["Ga", 0.5, 0.0, 0.2191], ["Ga", 0.6667, 0.3333, 0.2191], ["Ga", 0.8333, 0.6667, 0.2191], ["Ga", 0.8333, 0.1667, 0.2191], ["N", 0.1667, 0.6667, 0.2326], ["N", 0.3333, 1.0, 0.2326], ["N", 0.1667, 0.1667, 0.2326], ["N", 0.3333, 0.5, 0.2326], ["N", 0.5, 0.8333, 0.2326], ["N", 0.5, 0.3333, 0.2326], ["N", 0.6667, 0.6667, 0.2326], ["N", 0.8333, 1.0, 0.2326], ["N", 0.6667, 0.1667, 0.2326], ["N", 0.8333, 0.5, 0.2326], ["N", 0.0, 0.8333, 0.2326], ["N", 1.0, 0.3333, 0.2326], ["H", 0.3333, 1.0, 0.2542], ["H", 0.1667, 0.1667, 0.2542], ["H", 0.3333, 0.5, 0.2542], ["H", 0.5, 0.8333, 0.2542], ["H", 0.6667, 0.6667, 0.2542], ["H", 0.6667, 0.1667, 0.2542], ["H", 0.8333, 0.5, 0.2542], ["H", 0.0, 0.8333, 0.2542], ["H", 1.0, 0.3333, 0.2542], ["O", 0.7835, 0.1071, 0.9645], ["O", 0.3029, 0.581, 0.7283], ["Al", 0.1527, 0.7687, 0.7815], ["O", 0.3391, 0.1666, 0.9638], ["Al", 0.9824, 0.9523, 0.8503], ["O", 0.0577, 0.3703, 0.7517], ["O", 0.3805, 0.0145, 0.6909], ["B", 0.4401, 0.9549, 0.7062], ["O", 0.4958, 0.4901, 0.6289], ["N", 0.6699, 0.3415, 0.717], ["O", 0.8276, 0.4476, 0.8291], ["O", 0.8069, 0.6444, 0.6291], ["Al", 0.3362, 0.1282, 0.8347], ["O", 0.1103, 0.6847, 0.7182], ["N", 0.2534, 0.881, 0.7506], ["O", 0.0094, 0.1513, 0.8523], ["B", 0.61, 0.345, 0.9378], ["O", 0.6298, 0.6464, 0.6668], ["Al", 0.0002, 0.9821, 0.689], ["N", 0.5487, 0.333, 0.9134], ["Al", 0.5567, 0.4978, 0.8975], ["B", 0.0958, 0.8421, 0.8335], ["B", 0.743, 0.497, 0.707], ["N", 0.3736, 0.4725, 0.9065], ["N", 0.9769, 0.7136, 0.7681], ["O", 0.4547, 0.9275, 0.9554], ["Al", 0.2163, 0.5097, 0.7613], ["Al", 0.3458, 0.5029, 0.9443], ["N", 0.6076, 0.0988, 0.9163], ["B", 0.2476, 0.377, 0.8976], ["N", 0.6941, 0.3693, 0.9608], ["B", 0.8702, 0.7282, 0.7759], ["N", 0.8637, 0.1799, 0.6321], ["N", 0.6364, 0.5032, 0.8615], ["O", 0.3878, 0.1377, 0.7985], ["N", 0.3637, 0.7989, 0.7115], ["O", 0.1332, 0.0628, 0.7686], ["Al", 0.2478, 0.0229, 0.9433], ["B", 0.6787, 0.3312, 0.6859], ["B", 0.0626, 0.5981, 0.6458], ["Al", 0.2566, 0.6204, 0.6921], ["O", 0.0577, 0.156, 0.8044], ["N", 0.6317, 0.3299, 0.6284], ["O", 0.5697, 0.0725, 0.6304], ["Al", 0.7839, 0.1681, 0.9276], ["N", 0.9506, 0.1145, 0.6743], ["Al", 0.5039, 0.1619, 0.8952], ["O", 0.805, 0.1377, 0.7104], ["N", 0.1746, 0.8495, 0.9621], ["Al", 0.0134, 0.718, 0.9445], ["O", 0.8839, 0.3414, 0.9182], ["O", 0.566, 0.0223, 0.7206], ["O", 0.4287, 0.3231, 0.6741], ["Al", 0.7274, 0.1113, 0.7937], ["Al", 0.0788, 0.1839, 0.9325], ["O", 0.6614, 0.6553, 0.9126], ["B", 0.2375, 0.7896, 0.7283], ["B", 0.9149, 0.3904, 0.8912], ["O", 0.9481, 0.8217, 0.9273], ["B", 0.9464, 0.1198, 0.8237], ["Al", 0.3399, 0.151, 0.6875], ["B", 0.1776, 0.1408, 0.6413], ["O", 0.3255, 0.6461, 0.8228], ["O", 0.135, 0.5976, 0.6672], ["O", 0.1897, 0.627, 0.782], ["Al", 0.6538, 0.6582, 0.7447], ["B", 0.0538, 0.1142, 0.7774], ["N", 0.7871, 0.6327, 0.7193], ["O", 0.1876, 0.3389, 0.9564], ["O", 0.604, 0.1463, 0.806], ["N", 0.5677, 0.7562, 0.729], ["O", 0.5996, 0.8951, 0.6751], ["Al", 0.2761, 0.7741, 0.9443], ["N", 0.3635, 0.5226, 0.7842], ["B", 0.5108, 0.1565, 0.79], ["B", 0.4289, 0.7193, 0.726], ["O", 0.754, 0.8703, 0.9603], ["B", 0.9473, 0.1183, 0.6451], ["Al", 0.6792, 0.9315, 0.7108], ["Al", 0.2096, 0.0172, 0.743], ["Al", 0.9197, 0.3627, 0.833], ["Al", 0.3642, 0.4188, 0.6565], ["O", 0.9631, 0.1276, 0.7585], ["O", 0.6325, 0.2093, 0.671], ["N", 0.9395, 0.316, 0.8697], ["Al", 0.6741, 0.0063, 0.6459], ["O", 0.8185, 0.891, 0.7025], ["O", 0.9889, 0.0715, 0.9664], ["N", 0.0528, 0.711, 0.6318], ["N", 0.9264, 0.5315, 0.8845], ["O", 0.8848, 0.078, 0.9257], ["O", 0.338, 0.1762, 0.7251], ["O", 0.1299, 0.0522, 0.9221], ["Al", 0.8319, 0.5677, 0.8526], ["O", 0.6788, 0.8681, 0.6285], ["O", 0.9502, 0.9368, 0.8861], ["O", 0.6721, 0.9457, 0.7843], ["O", 0.9483, 0.756, 0.8438], ["N", 0.7435, 0.4742, 0.6772], ["O", 0.1536, 0.7809, 0.8177], ["N", 0.115, 0.2743, 0.8965], ["Al", 0.6451, 0.4942, 0.6474], ["Al", 0.7096, 0.8359, 0.8027], ["O", 0.2612, 0.1024, 0.6266], ["Al", 0.7739, 0.7287, 0.688], ["N", 0.1357, 0.6997, 0.9176], ["O", 0.0185, 0.0633, 0.6296], ["O", 0.2127, 0.2953, 0.6354], ["Al", 0.683, 0.1925, 0.7355], ["B", 0.194, 0.5829, 0.8112], ["O", 0.3681, 0.0152, 0.9196], ["B", 0.894, 0.1897, 0.6884], ["B", 0.9489, 0.243, 0.7571], ["B", 0.4883, 0.0161, 0.9316], ["N", 0.5221, 0.4637, 0.7521], ["O", 0.0874, 0.4668, 0.8202], ["O", 0.9583, 0.5243, 0.9632], ["B", 0.8495, 0.0242, 0.9546], ["O", 0.8115, 0.2221, 0.7616], ["O", 0.9336, 0.8003, 0.6663], ["O", 0.171, 0.0966, 0.6711], ["B", 0.9204, 0.3201, 0.6469], ["O", 0.4947, 0.5414, 0.9633], ["O", 0.8662, 0.1896, 0.8178], ["O", 0.3622, 0.5631, 0.6732], ["B", 0.8229, 0.5037, 0.9607], ["O", 0.8567, 0.9564, 0.8256], ["O", 0.9748, 0.4505, 0.6324], ["O", 0.4007, 0.714, 0.6297], ["N", 0.8292, 0.6377, 0.9617], ["B", 0.0091, 0.9369, 0.9096], ["B", 0.525, 0.4113, 0.8468], ["O", 0.0672, 0.9209, 0.717], ["O", 0.3054, 0.6394, 0.9584], ["N", 0.7589, 0.7432, 0.7763], ["Al", 0.9879, 0.7385, 0.7298], ["Al", 0.7651, 0.735, 0.9396], ["B", 0.041, 0.6223, 0.8986], ["B", 0.4401, 0.4803, 0.7702], ["B", 0.9355, 0.7231, 0.6434], ["Al", 0.5043, 0.299, 0.74], ["O", 0.9235, 0.318, 0.6754], ["O", 0.4057, 0.3247, 0.8366], ["O", 0.5516, 0.1959, 0.7607], ["O", 0.4426, 0.1327, 0.8623], ["Al", 0.5255, 0.7225, 0.6544], ["N", 0.1538, 0.9854, 0.8397], ["B", 0.6082, 0.2101, 0.642], ["B", 0.4228, 0.6258, 0.8091], ["B", 0.0152, 0.2443, 0.8725], ["O", 0.5572, 0.6926, 0.8162]]}, "definitions": "The barrier for holes is the channel's valence edge less the insulator's, and that for electrons is the insulator's conduction edge less the channel's. By our own rule, the glass's valence edge passes over one filled level for every 20 anions, which in oxides usually puts it 0.2 to 0.7 eV under the highest, and with nitrogen can put it further. Its conduction edge passes over up to as many empty levels that are spread over fewer than ten atoms.", "run_times": ["r²SCAN and HSE06 on the channel's crystal (4 atoms): 11 s on 16 vCPUs (Intel Xeon).", "melt, quench and vibrations of the glass with PET-MAD, 6 runs (134 atoms): 3,518 to 6,356 s each on 4 vCPUs (AMD EPYC).", "r²SCAN relaxation of the glass in the DFT code, 6 runs (134 atoms): 129 to 418 s each on 16 vCPUs (AMD EPYC, Intel Xeon).", "levels of the glass in the DFT code, once with HSE06 and twice with dielectric-dependent PBE0, 6 runs (134 atoms): 173 to 423 s each on 16 vCPUs (AMD EPYC, Intel Xeon).", "melt and quench of the insulator on the channel with PET-MAD, 10 runs (319 atoms): 717 to 1,908 s each on 16 vCPUs (AMD EPYC, Intel Xeon).", "r²SCAN relaxation of the stack in the DFT code, 10 runs (409 atoms): 470 to 1,843 s each on 16 vCPUs (AMD EPYC, Intel Xeon)."]}